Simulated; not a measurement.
{"formula": "SrNi2In", "space_group": "Pmma", "property": "magnetic ground state among collinear orders", "method": {"name": "r²SCAN", "program": "dft", "known_error": "On metals of V to Ni other than oxides and halides in our tests, it told rightly whether a magnet has a net moment or is an antiferromagnet in 82 of 96, made strong magnets' net moments 14% too large on average, and gave moments to 13 of 22 that have no magnetic order. Its competing phases and elements may have used any of our builds. Put on one zero, their energies agreed within 0.13 meV per atom in nine of ten, but about one magnetic run in fifty ended in another state."}, "notes": ["The moments are spins alone, and a site's is that within a sphere whose radius is about 0.4 of its atom's shortest bond.", "A label such as Ni1 counts that element's sites, in the structure's order.", "Moments that are too large can reverse the polarisation's sign, as they do in iron.", "In our tests r²SCAN made most magnetic metals' net moments too large, a few by over half. A weak moment can be several times too large, and even a large one may not be real."], "caution": "Some of these results are doubtful; see the notes after them.", "structure": {"cell": {"a": 5.293, "b": 4.052, "c": 7.425}, "sites": [["Sr", "2e", 0.25, 0, 0.2991], ["Ni", "2b", 0, 0.5, 0], ["Ni", "2e", 0.25, 0, 0.9172], ["In", "2f", 0.25, 0.5, 0.6919]], "relaxed_in": "r²SCAN", "starting_structure": "a calculated one from the Open Quantum Materials Database"}, "values": {"magnetic_order": "ferromagnetic", "kind_of_order_is_decided_in_this_method": false, "net_moment_μB_per_formula_unit": 0.23, "magnetisation_T": 0.033, "site_moments_μB": {"Ni1": 0.16, "Ni2": 0.1}, "spin_polarisation_at_fermi_level_percent": -14, "list_of_orders": [{"order": "parallel spins", "energy_meV_per_magnetic_atom": 0}, {"order": "no moments", "energy_meV_per_magnetic_atom": 1.1}]}, "ground_state": {"method": "r²SCAN", "program": "dft", "energy_above_hull_meV_per_atom": 79}, "notes_on_the_results": {"notes": ["By their coarse meshes of k-points, the list's energies can be several meV off.", "The polarisation is averaged over about 0.1 eV, and is negative since it favours the minority spin.", "The magnetic order is undecided, since the lowest states are too close to rank with confidence. The values are for one of them. DFT often gives a metal weak moments that the real one lacks, so this one's may not be real.", "No state is clearly lower than this one, of those found from 14 collinear starts. The list's distances and energies, per Ni, are from rougher runs with fewer k-points, on the structure relaxed from parallel spins. With the full k-points, and relaxed only where that promised a gain, the best other state lies 0.4 meV per Ni higher. One rougher run, whose opposed spins are slight within the atomic spheres, ended 0.1 meV per Ni above parallel spins, and isn't counted among the other states."]}}